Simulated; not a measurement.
{"formula": "Sr2AsH", "space_group": "P2_1/c", "property": "refractive index and optical absorption", "method": {"name": "r²SCAN+rVV10 by independent particles, moved to HSE06's gap, without excitons, local fields, phonons or spin–orbit coupling", "program": "dft", "known_error": "In our tests on 54 crystals with direct gaps over 1.2 eV, it missed the refractive index measured below the gap by 3% on average, while Abbe numbers were about a quarter too high, and absorption near the edge was often only half the measured."}, "notes": ["The onsets share the error of HSE06's gap. In our tests on 150 semiconductors to which it gave 1 to 4 eV, HSE06 missed the measured gap by 0.3 eV on average, and was up to about 1 eV too narrow in ionic ones.", "Coordinates of k are in the reciprocal axes of the conventional cell.", "The remaining notes are on the crystal's structure and ground state.", "The gap in r²SCAN+rVV10 is typically 20 to 30% too narrow, by our tests."], "values": {"refractive_index_at_long_wavelengths": 2.49, "electronic_permittivity": 6.21, "refractive_index_at_589_nm": 2.86, "refractive_index_at_589_nm_by_polarisation": {"at 3° from c": 2.82, "along b": 2.83, "nearly perpendicular to the bc plane": 2.93}, "birefringence_at_long_wavelengths": 0.032, "birefringence_at_589_nm": 0.101, "abbe_number": null, "onset_of_direct_absorption_at_1_per_μm_eV": 2.35, "onset_above_band_gap_eV": 0.21, "onset_of_direct_absorption_at_10_per_μm_eV": 2.7, "direct_absorption_at_589_nm_per_μm": 0, "efficiency_of_an_ideal_solar_cell_0.5_μm_thick_by_direct_absorption_percent": 13.6}, "structure": {"cell": {"a": 7.348, "b": 8.028, "c": 7.164, "beta": 103.19}, "sites": [["Sr", "4e", 0.0716, 0.1221, 0.263], ["Sr", "4e", 0.4145, 0.7401, 0.4844], ["As", "4e", 0.2988, 0.061, 0.69], ["H", "4e", 0.1379, 0.6545, 0.6307]], "relaxed_in": "r²SCAN+rVV10", "starting_structure": "a calculated one from the Alexandria database"}, "ground_state": {"method": "r²SCAN+rVV10", "program": "dft", "energy_above_hull_meV_per_atom": 16, "magnetic_order": "none"}, "notes_on_the_results": {"notes": ["Every transition is moved up by 0.36 eV, which makes the least direct gap 2.34 eV, as in HSE06. The band gap in HSE06 is 2.15 eV, and without phonons nothing is absorbed between the two.", "The transition across r²SCAN+rVV10's least direct gap, at the zone-boundary point k = (0.5, 0, 0), is allowed: its Kane energy 2|p|²/m is 1.32 eV, as a mean over polarisations.", "Some polarisation reaches 1 per μm at 2.34 eV, and at 2.55 eV all of them do, a spread of 0.20 eV. The first polarisation lies at 11° from a and the last nearly perpendicular to the ab plane, 75° apart.", "Up to 9 eV, the mean ε₂, smoothed by 0.1 eV, has peaks of 9.2 at 3.4 eV and 6.1 at 6.0 eV.", "The mean index rises by 0.4784 from 656 to 486 nm, for an Abbe number of 3.9, which doesn't count, since the crystal absorbs at or near those wavelengths.", "Sunlight (AM1.5G) offers 11.6 mA/cm² above the band gap of 2.15 eV, of which a film 500 nm thick on a mirror, with no reflection at its front, absorbs 8.0 by direct transitions. With only the radiative loss of a perfect absorber with that gap, a film's efficiency would be 13.6%."]}, "run_times": {"this_property": ["HSE06 single point with band energies (16 atoms, 24 k-points, bands at 5 k-points): 21 s on 16 vCPUs (AMD EPYC).", "r²SCAN+rVV10 single point with independent-particle optics (16 atoms, 40 k-points, 187 bands, k·p interpolation between the k-points): 71 s on 4 vCPUs (AMD EPYC).", "r²SCAN+rVV10 single point with independent-particle optics (16 atoms, 40 k-points, 1 k-point for the optics, 69 empty bands): 30 s on 4 vCPUs (AMD EPYC).", "Together these used 12 vCPU-minutes."]}}